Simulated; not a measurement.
{"formula": "Fe6Ni5Zn", "space_group": "Cmmm", "property": "magnetic ground state among collinear orders", "method": {"name": "r²SCAN", "program": "dft", "known_error": "On metals of V to Ni other than oxides and halides in our tests, it told rightly whether a magnet has a net moment or is an antiferromagnet in 82 of 96, made strong magnets' net moments 14% too large on average, and gave moments to 13 of 22 that have no magnetic order. Its competing phases and elements may have used any of our builds. Put on one zero, their energies agreed within 0.13 meV per atom in nine of ten, but about one magnetic run in fifty ended in another state."}, "notes": ["The moments are spins alone, and a site's is that within a sphere whose radius is about 0.4 of its atom's shortest bond.", "A label such as Fe1 counts that element's sites, in the structure's order.", "Moments that are too large can reverse the polarisation's sign, as they do in iron.", "r²SCAN puts the magnetic metals Cr, Fe and Co too low in energy beside many of their compounds, so one that has been made can seem unstable, most of all where that element is among its competing phases.", "In our tests r²SCAN made most magnetic metals' net moments too large, a few by over half. A weak moment can be several times too large, and even a large one may not be real."], "caution": "Some of these results are doubtful; see the notes after them.", "values": {"magnetic_order": "ferromagnetic", "kind_of_order_is_decided_in_this_method": true, "net_moment_μB_per_formula_unit": 20.31, "magnetisation_T": 1.73, "site_moments_μB": {"Fe1": 2.92, "Fe2": 2.92, "Ni1": 0.82, "Ni2": 0.78, "Ni3": 0.76, "Zn": -0.07}, "spin_polarisation_at_fermi_level_percent": -58, "list_of_orders": [{"order": "parallel spins", "energy_meV_per_magnetic_atom": 0}, {"order": "spins opposed in none of the Fe2–Fe2 pairs at 2.48 Å, none of the Fe1–Fe1 pairs at 3.51 Å and all of the Fe2–Fe2 pairs at 3.71 Å", "energy_meV_per_magnetic_atom": 34}, {"order": "spins opposed in none of the Fe2–Fe2 pairs at 2.48 Å, all of the Fe1–Fe1 pairs at 3.51 Å and none of the Fe2–Fe2 pairs at 3.71 Å", "energy_meV_per_magnetic_atom": 75}, {"order": "spins opposed in all of the Fe2–Fe2 pairs at 2.48 Å, none of the Fe1–Fe1 pairs at 3.51 Å and none of the Fe2–Fe2 pairs at 3.71 Å", "energy_meV_per_magnetic_atom": 128}]}, "structure": {"cell": {"a": 3.555, "b": 10.603, "c": 7.25}, "sites": [["Fe", "4k", 0, 0, 0.2422], ["Fe", "8n", 0, 0.3315, 0.2445], ["Ni", "2b", 0.5, 0, 0], ["Ni", "4i", 0, 0.1665, 0], ["Ni", "4j", 0, 0.1678, 0.5], ["Zn", "2c", 0.5, 0, 0.5]], "relaxed_in": "r²SCAN", "starting_structure": "a calculated one from the Alexandria database"}, "ground_state": {"method": "r²SCAN", "program": "dft", "energy_above_hull_meV_per_atom": 35}, "notes_on_the_results": {"notes": ["By their coarse meshes of k-points, the list's energies can be several meV off.", "The polarisation is averaged over about 0.1 eV, and is negative since it favours the minority spin.", "This is the lowest state found from 27 collinear starts. The list's distances and energies, per Fe or Ni atom, are from rougher runs with fewer k-points, on the structure relaxed from parallel spins. With the two compared states relaxed and with the full k-points, the best other state lies 35 meV per Fe or Ni atom higher. The best other state turns over less often than the simplest orders do, as with two layers up and two down, or unevenly, as with one spin in four. Against parallel spins, the lowest of the simplest lies at +116 meV per Fe or Ni atom with the full k-points. The list leaves out further states, from +117 up."]}}